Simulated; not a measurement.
{"formula": "ScReGe2", "space_group": "Pbam", "property": "Bader charges", "method": {"name": "r²SCAN, with Bader's analysis of the density", "program": "our DFT code", "known_error": "In our tests on over 100 crystals, our DFT code's and VASP's mean charges of an element differed by 0.01 e in the median, and by about 0.3 e at most, in perchlorates, where our DFT code's match a calculation with all the electrons."}, "notes": ["Sites are numbered by element in the order of the structure's list, and are given only where an element's atoms differ by 0.05 e or more.", "A Bader charge is not an oxidation state: in a salt it's usually smaller, and in an alloy it also counts how the atoms share the space.", "Our own script averages the atoms' charges, and gives any maximum of the density on a bond between two like atoms of a non-metal or metalloid to those atoms.", "Electrons between the atoms, as in an electride, count as an atom's unless the density has a maximum there.", "The values leave out spin–orbit coupling."], "structure": {"cell": {"a": 9.418, "b": 10.165, "c": 8.32}, "sites": [["Sc", "4g", 0.1654, 0.1777, 0], ["Sc", "8i", 0.1707, 0.4519, 0.2441], ["Re", "4e", 0, 0, 0.2434], ["Re", "8i", 0.0779, 0.7485, 0.2497], ["Ge", "4g", 0.0415, 0.6179, 0], ["Ge", "4g", 0.1412, 0.9014, 0], ["Ge", "4h", 0.0343, 0.6197, 0.5], ["Ge", "4h", 0.1343, 0.9129, 0.5], ["Ge", "8i", 0.1739, 0.1805, 0.3472]], "relaxed_in": "r²SCAN", "starting_structure": "a calculated one from the Materials Project"}, "values": {"mean_charges_e": {"Sc": 1.54, "Re": -0.49, "Ge": -0.53}, "charges_of_unlike_sites_e": {"Re1": -0.41, "Re2": -0.52, "Ge1": -0.87, "Ge2": -0.85, "Ge3": -0.38, "Ge4": -0.27, "Ge5": -0.4}, "mean_basin_volumes_Å3": {"Sc": 10.9, "Re": 19.0, "Ge": 18.2}}, "ground_state": {"method": "r²SCAN", "program": "our DFT code", "energy_above_hull_meV_per_atom": 0, "magnetic_order": "none"}, "run_times": {"this_property": ["Our DFT code, r²SCAN single point with Bader charges (48 atoms, 120 k-points): 2.8 min on 16 vCPUs (Intel Xeon)."]}}